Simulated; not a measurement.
{"formula": "CdGeN2", "space_group": "I-42d", "property": "relaxed structure and formation energy", "method": {"name": "r²SCAN", "program": "dft", "known_error": "On compounds other than oxides and halides in our tests, it missed measured formation enthalpies by 0.06 eV per atom and volumes by 1.6% on average. Its competing phases and elements may have used any of our builds. Put on one zero, their energies agreed within 0.13 meV per atom in nine of ten, but about one magnetic run in fifty ended in another state."}, "notes": ["A learned potential took the relaxation's first steps, and DFT finished it. No distortion of lower symmetry was looked for, except any that an order of spins or orbitals brings, so the crystal may be unstable against one.", "The hull is built from a list of measured and predicted phases of these elements, in the same method. Most of those were relaxed by a learned potential and then loosely by DFT, which in a few left the potential's cell as it was.", "The formation energy is relative to hcp Cd, diamond Ge and N₂ molecules.", "The relaxed crystal is itself among the listed phases, one from the Materials Project.", "The gap in r²SCAN is typically 20 to 30% too narrow, by our tests."], "values": {"formation_energy_eV_per_atom": -0.096, "energy_above_hull_meV_per_atom": 10, "cohesive_energy_eV_per_atom": 3.73, "band_gap_eV": 1.23, "gap_is_direct": true, "least_direct_gap_eV": 1.23, "density_g_per_cm3": 6.78, "volume_Å3_per_atom": 13.05, "magnetic_order": "none", "dimensions_of_bonding": 3, "is_polar": false, "nearest_neighbours_Å": {"Ge–N": 1.86, "Cd–N": 2.27}, "neighbours": {"Cd": "4 N at 2.27 Å [CdN₄ tetrahedron, angles 103 to 123°]", "Ge": "4 N at 1.86 Å [GeN₄ tetrahedron]", "N": "2 Ge at 1.86 Å (123° apart) and 2 Cd at 2.27 Å"}, "shortest_distances_of_other_pairs_Å": {"Cd–Cd": 3.27, "Cd–Ge": 3.27, "Ge–Ge": 3.27}, "lowest_mixture_of_other_formulas": [{"formula": "Ge3N4", "space_group": "P6_3/m", "share_of_atoms": 0.583, "formation_energy_eV_per_atom": -0.164, "structure_is_from": "the Materials Project"}, {"formula": "Cd", "share_of_atoms": 0.25}, {"formula": "N2", "space_group": "Pa-3", "share_of_atoms": 0.167, "formation_energy_eV_per_atom": -0.016, "structure_is_from": "the Materials Project"}], "energy_above_that_mixture_meV_per_atom": 2}, "structure": {"cell": {"a": 4.92, "c": 8.624}, "sites": [["Cd", "4a", 0, 0, 0], ["Ge", "4b", 0, 0, 0.5], ["N", "8d", 0.3186, 0.25, 0.125]], "relaxed_in": "r²SCAN", "before_relaxation": {"source": "a calculated one from the Materials Project", "space_group": "I-42d", "cell": {"a": 4.922, "c": 8.682}, "sites": [["Cd", "4a", 0, 0, 0], ["Ge", "4b", 0, 0, 0.5], ["N", "8d", 0.3193, 0.25, 0.125]]}}, "notes_on_the_results": {"notes": ["Through its 4 N, Cd shares corners with 4 Cd (Cd–N–Cd 92°) and 8 Ge. Through its 4 N, Ge shares corners with 8 Cd and 4 Ge (Ge–N–Ge 123°).", "The crystal lies 10 meV per atom above another structure of this formula, one from the Materials Project in space group Pna2_1. That structure has a formation energy of −0.105 eV per atom and 13.1 Å³ per atom, and is listed with 16 atoms in its primitive cell. On its own mesh of k-points, that structure's gap is 1.5 eV in r²SCAN.", "No moments survive from a start with parallel spins.", "The band gap is direct, at Γ."]}, "run_times": {"relaxation_and_ground_state": ["The learned potential PET-MAD, first guess at the structure, which DFT may not use (8 atoms): 16 s on 4 vCPUs (AMD EPYC).", "r²SCAN single point, 2 runs (8 atoms): 8 s (5×5×5 k-mesh, spin-polarised) and 9 s (432 k-points) on 4 vCPUs (AMD EPYC).", "r²SCAN relaxation (8 atoms, 5×5×5 k-mesh, 5 steps): 9 s on 4 vCPUs (AMD EPYC).", "r²SCAN single point with band energies, 2 runs (8 atoms, 5×5×5 k-mesh): 5 s (bands at 3 k-points) and 10 s (bands at 70 k-points) on 4 vCPUs (AMD EPYC).", "Together these used 3.8 vCPU-minutes."]}}